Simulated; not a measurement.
{"formula": "KAmO2(CO3)", "space_group": "P6_3/mmc", "property": "refractive index and optical absorption", "method": {"name": "r²SCAN by independent particles, moved to HSE06's gap, without excitons, local fields, phonons or spin–orbit coupling", "program": "dft", "known_error": "We have no test on magnets, and in our tests on 54 other crystals with direct gaps over 1.2 eV, it missed the refractive index measured below the gap by 3% on average."}, "notes": ["Spin–orbit coupling, which is left out, splits a partly filled f shell, and may change the gap and this spectrum markedly.", "The onsets share the error of HSE06's gap. We have no test on such magnets, and in our tests on four magnetic dioxides of actinides HSE06 missed the measured gap by 0.3 eV on average.", "The remaining notes are on the crystal's structure and ground state.", "Nearly all the compounds of Am from which the hull is built are copies of like elements' compounds, so a missing competing phase is likelier than usual.", "A partly filled 5f shell has several states in r²SCAN, and a calculation can end in one that is up to 0.1 eV per atom above the lowest, with another gap and another ranking of the magnetic orders. In our tests against measurement, r²SCAN bound trivalent americium too weakly, by about 0.8 eV for each Am atom, and tetravalent by 0.4. So it can make americium divalent where it really isn't.", "r²SCAN puts the filled 5f levels of americium too high and the empty ones too low, so the real gap may be much wider than r²SCAN's, as it was by 1.5 to 2 eV in our tests of three dioxides.", "The ground state's two gaps alone don't show whether spin–orbit coupling has inverted the bands.", "r²SCAN can choose the wrong magnetic order, or give one to a crystal that really has none."], "caution": "Some of these results are doubtful; see the notes after them.", "values": {"refractive_index_at_long_wavelengths": 1.8, "electronic_permittivity": 3.24, "refractive_index_at_589_nm": 1.88, "refractive_index_at_589_nm_by_polarisation": {"across c": 1.85, "along c": 1.95}, "birefringence_at_long_wavelengths": 0.213, "birefringence_at_589_nm": 0.178, "abbe_number": null, "onset_of_direct_absorption_at_1_per_μm_eV": 2.56, "onset_above_band_gap_eV": 0.16, "onset_of_direct_absorption_at_10_per_μm_eV": 2.62, "direct_absorption_at_589_nm_per_μm": 0, "efficiency_of_an_ideal_solar_cell_0.5_μm_thick_by_direct_absorption_percent": 9.1}, "structure": {"cell": {"a": 5.13, "c": 9.795}, "sites": [["K", "2a", 0, 0, 0], ["Am", "2c", "1/3", "2/3", 0.25], ["C", "2d", "1/3", "2/3", 0.75], ["O", "4f", "1/3", "2/3", 0.0666], ["O", "6h", 0.8113, 0.6226, 0.25]], "relaxed_in": "r²SCAN", "starting_structure": "a guess, made by putting other elements into another crystal's structure, with its cell estimated from like compounds, by learned potentials and a fit to DFT's volumes"}, "ground_state": {"method": "r²SCAN", "program": "dft", "energy_above_hull_meV_per_atom": 20, "magnetic_order": "antiferromagnetic", "kind_of_order_is_decided_in_this_method": false}, "notes_on_the_results": {"notes": ["Every transition is moved up by 2.14 eV, which makes the least direct gap 2.56 eV, as in HSE06. The band gap in HSE06 is 2.40 eV, and without phonons nothing is absorbed between the two.", "The transition across r²SCAN's least direct gap, at Γ, is forbidden or nearly so: its Kane energy 2|p|²/m is under 0.01 eV. No transition at that point up to 3.0 eV higher has a mean Kane energy of 1 eV. But absorption is strong just above that gap, so the transition across the least direct gap doesn't describe the edge.", "Some polarisation reaches 1 per μm at 2.56 eV, and each has done so by 4.92 eV. But they don't all reach it at once until 5.86 eV. By axis, it is first reached at 2.56 eV across c and 4.91 eV along c.", "Up to 10 eV, the mean ε₂, smoothed by 0.1 eV, has 5 peaks, of which the lowest in energy and the most prominent are 1.5 at 2.7 eV, 1.0 at 6.0 eV, 2.5 at 7.2 eV and 1.1 at 8.6 eV.", "The mean index rises by 0.3287 from 656 to 486 nm, for an Abbe number of 2.7, which doesn't count, since the crystal absorbs at or near those wavelengths.", "Sunlight (AM1.5G) offers 7.5 mA/cm² above the band gap of 2.40 eV, of which a film 500 nm thick on a mirror, with no reflection at its front, absorbs 4.7 by direct transitions. With only the radiative loss of a perfect absorber with that gap, a film's efficiency would be 9.1%. That is as uncertain as the absorption near the edge.", "The shift exceeds the gap that it corrects, so the strength of the absorption near the edge is uncertain. Where that absorption is strong, the index is uncertain too, even at long wavelengths. In a magnet one shift for all transitions is crude, and those within an ion's own shell, which colour many such crystals, are missing. Its magnetic order, with its orbitals, has less symmetry than the given structure, and so adds to any difference between polarisations. Domains, or warmth, would average that part out. Local fields, which are strong in a molecule or a molecular ion, would lower the index most along its bonds, and can halve the birefringence, though they hardly changed a carbonate's. With Am, spin–orbit coupling could lower the edge by anything from almost nothing to about 1.2 eV, and no value from this spectrum is corrected for that. If p, d or f levels of Am form a band edge, spin–orbit coupling mixes them, which can brighten a weak or forbidden transition, though not one that parity forbids, and can shrink the spread between polarisations. r²SCAN misplaces the f levels of Am, so the transitions from or to them are unreliable.", "The order of its spins splits polarisations that the given structure makes alike, so the spread of the onsets is unsure, and the birefringence may owe something to that order.", "The remaining notes are on the crystal's structure and ground state.", "The ground state's moments on americium are the spins alone, without the orbital moments that spin–orbit coupling brings. The real moments on americium, and their order, may be quite different, or they may vanish.", "The magnetic order is undecided, since the lowest states are too close to rank with confidence.", "The gap depends on the order: in r²SCAN and on the same k-points, another state, with a net moment of 4.0 μB per formula unit, has a gap that is 0.13 eV narrower.", "A distortion to a lower symmetry strains the crystal by up to 0.8% and shifts atoms by up to 0.02 Å, which is averaged out in the structure that is given."]}, "run_times": {"this_property": ["HSE06 single point with band energies (16 atoms, 36 k-points, bands at 3 k-points, spin-polarised): 5.9 min on 16 vCPUs (Intel Xeon).", "PBEsol+U single point, 2 runs (16 atoms, 16 k-points, spin-polarised): 26 to 55 s each on 4 vCPUs (Intel Xeon).", "PBEsol+U search for the lowest filling of the orbitals (16 atoms, 16 k-points, spin-polarised, light settings): 2.9 min on 4 vCPUs (Intel Xeon).", "HSE06 single point, with its SCF unconverged, 2 runs (16 atoms, 36 k-points, spin-polarised): 97 s to 3.9 min each on 16 vCPUs (Intel Xeon).", "r²SCAN single point with independent-particle optics, 2 runs (16 atoms, 180 k-points, spin-polarised): 1.8 min (1 k-point for the optics, 43 empty bands) and 15 min (73 empty bands, k·p interpolation between the k-points) on 16 vCPUs (Intel Xeon).", "Together these used 7.8 vCPU-hours."]}}